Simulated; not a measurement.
{"formula": "VCrRh6", "space_group": "P4/mmm", "property": "altermagnetism and spin splitting", "method": {"name": "r²SCAN", "program": "dft", "known_error": "Its classing of a given order agreed with a second analysis for all 137 antiferromagnets in our tests, so it is as sure as the calculated order and structure."}, "notes": ["In the calculated order, spins are opposed in all of the Cr–Cr pairs at 3.78 Å and in all of the V–V pairs at 3.78 Å. The real crystal's pattern can be another.", "The remaining notes are on the crystal's structure and ground state.", "r²SCAN puts the magnetic metals Cr, Fe and Co too low in energy beside many of their compounds, so one that has been made can seem unstable, most of all where that element is among its competing phases.", "A non-collinear magnetic order, of which none was calculated, may be lower.", "r²SCAN can give a metal moments that are too large, or that the real one lacks, and can choose the wrong order."], "caution": "The crystal's structure or ground state is in some doubt; see the notes after the results.", "values": {"is_altermagnet": false, "largest_spin_moment_within_a_sphere_μB": 2.78}, "structure": {"cell": {"a": 5.352, "c": 3.777}, "sites": [["V", "1a", 0, 0, 0], ["Cr", "1c", 0.5, 0.5, 0], ["Rh", "2f", 0, 0.5, 0], ["Rh", "4k", 0.2486, 0.2486, 0.5]], "relaxed_in": "r²SCAN", "starting_structure": "a calculated one from the Alexandria database"}, "ground_state": {"method": "r²SCAN", "program": "dft", "energy_above_hull_meV_per_atom": 20, "magnetic_order": "antiferromagnetic", "kind_of_order_is_decided_in_this_method": false}, "notes_on_the_results": {"notes": ["It isn't an altermagnet, since a translation takes one spin's atoms to the other's, which makes the two spins' bands the same at every k-point. None of the orders that were searched is one.", "The remaining notes are on the crystal's structure and ground state.", "The magnetic order is undecided, since the lowest states are too close to rank with confidence."]}}